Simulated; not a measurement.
{"material": "amorphous Si₅₈B₃₂Al₁₀ oxide", "nominal_atomic_percent": {"Al": 3.58, "B": 11.47, "O": 64.16, "Si": 20.79}, "how_its_cells_were_made": "The learned potential PET-MAD-S 1.6 cooled 6 melts of about 101 atoms (starting temperature 4100 to 4500 K) at 110 to 120 K/ps, with its pressure corrected to DFT's, to 45% of their starting temperature, and then to 300 K in a few ps. VASP, in r²SCAN+rVV10 without spin, then relaxed each glass's atoms and volume at 0 K. Springs kept the hot anions from pairing. So fast a quench leaves more disorder than a real glass has, and the composition may really crystallise or unmix.", "cell": "Number 3 of 6. One cell's values scatter about the glass's.", "atoms_in_the_cell": {"Al": 4, "B": 12, "O": 66, "Si": 21}, "structure": {"method": "A learned potential's quench, last relaxed in r²SCAN+rVV10 by our DFT code.", "cubic_cell_side_angstrom": 11.474, "positions_angstrom": {"Al": [[9.92, 10.73, 6.41], [7.13, 5.82, 1.11], [1.7, 10.47, 6.17], [7.2, 3.72, 8.53]], "B": [[10.67, 10.21, 9.31], [9.01, 5.14, 10.44], [0.65, 5.94, 8.32], [10.7, 8.7, 1.04], [4.32, 1.94, 1.64], [8.27, 9.87, 4.02], [9.67, 3.96, 4.64], [8.43, 1.47, 8.15], [6.4, 5.1, 3.65], [0.1, 10.82, 1.73], [7.25, 3.03, 4.58], [8.54, 9.8, 1.5]], "O": [[0.11, 9.48, 10.18], [4.58, 2.03, 2.97], [11.44, 11.27, 5.7], [4.97, 0.27, 7.75], [10.28, 5.61, 10.12], [2.91, 4.99, 0.73], [8.83, 0.2, 7.54], [3.65, 2.57, 7.75], [9.3, 10.09, 9.7], [3.89, 4.33, 10.01], [8.89, 5.5, 0.39], [0.2, 0.05, 0.57], [1.84, 4.22, 4.77], [5.88, 7.08, 8.83], [5.51, 6.98, 6.2], [10.83, 3.63, 3.97], [8.61, 3.11, 4.54], [6.81, 10.26, 8.84], [7.04, 9.27, 4.04], [8.85, 10.14, 2.79], [5.24, 11.13, 3.9], [0.16, 9.44, 1.7], [9.64, 5.11, 5.4], [1.64, 5.28, 9.03], [4.63, 3.02, 0.85], [8.07, 1.1, 9.45], [3.53, 7.01, 9.96], [2.31, 11.07, 10.64], [4.56, 8.6, 4.45], [10.36, 7.52, 6.52], [1.74, 5.96, 2.78], [6.69, 1.78, 4.54], [0.49, 7.28, 8.54], [8.93, 10.14, 5.17], [5.48, 6.15, 3.72], [1.32, 8.88, 6.67], [4.93, 11.26, 10.37], [3.44, 1.88, 10.19], [11.26, 0.1, 9.37], [1.46, 3.37, 2.35], [8.09, 4.5, 9.8], [10.64, 9.7, 7.8], [5.2, 9.22, 2.05], [4.22, 1.46, 5.5], [5.45, 8.56, 11.01], [0.5, 6.41, 4.98], [11.46, 5.27, 7.32], [3.17, 6.49, 4.99], [4.0, 5.59, 7.78], [10.98, 7.38, 0.77], [7.33, 10.06, 0.89], [2.48, 0.18, 7.12], [5.86, 2.85, 9.25], [6.58, 4.92, 7.48], [6.41, 4.13, 4.62], [7.23, 4.98, 2.6], [8.27, 2.64, 7.6], [5.65, 5.36, 0.26], [1.14, 1.74, 4.43], [11.42, 0.02, 2.9], [0.22, 4.97, 0.78], [7.14, 7.51, 1.24], [4.41, 9.26, 8.74], [9.47, 9.17, 0.74], [3.81, 0.8, 1.08], [2.02, 10.72, 4.47]], "Si": [[5.56, 6.11, 7.55], [1.59, 4.83, 1.64], [3.77, 1.11, 7.0], [0.7, 10.97, 10.59], [6.27, 8.81, 0.91], [0.76, 0.19, 4.26], [0.01, 8.33, 7.39], [4.29, 2.82, 9.21], [4.69, 7.03, 4.82], [5.51, 9.58, 3.6], [8.2, 11.0, 9.05], [1.86, 5.8, 4.4], [10.81, 6.03, 6.03], [3.61, 0.49, 10.97], [10.57, 5.96, 0.23], [0.92, 3.21, 3.89], [3.19, 5.65, 9.16], [4.83, 7.98, 9.66], [4.35, 4.46, 0.24], [5.18, 1.22, 4.24], [5.24, 10.65, 8.9]]}}, "density": {"method": "The volume that VASP's r²SCAN+rVV10 gave after the learned potential's quench.", "known_error": "It was 4% from the measured density (root mean square) in 45 oxide glasses and dense films.", "g_per_cm3": 2.07}, "thermal_conductivity": {"method": "Calculated by the harmonic theory of Allen and Feldman, in r²SCAN+rVV10 without spin, by our plane-wave PAW DFT code. That relaxed the cell's atoms again at its volume, to 0.003 eV/Å, and found its force constants by perturbation theory, at 500 eV and Γ. They were interpolated to 4×4×4 wavevectors, with the long-ranged forces of the Born charges. A mode's diffusivity sums its couplings to the others by the heat flux, and we gave that sum's delta function a Gaussian's standard deviation of 1.6 meV, which is four spacings of the lower half of the modes. The modes have Bose–Einstein statistics, and the structure is frozen at every temperature. Anharmonicity, the long free paths of sound waves, any electrons' heat and a film's interfaces are left out.", "known_error": "It usually reads low, and it failed its check on films. For about 55 bulk oxide glasses at room temperature, it gave a median 0.8 of the measured value, and 0.65 to 1.1 for eight in ten. About a quarter of those were measured as diffusivities, which we multiplied by our own heat capacities. For 19 oxide and nitride films the median was 0.8 too, but that range was 0.5 to 1.6, and it predicted the changes between one laboratory's films no better than assuming none. In–Zn and In–Ga–Zn oxides read 0.45 to 0.75, and no oxide of Hf or Zr could be checked. Other temperatures are nearly unchecked, and the cold values can be much lower still, as Si₃N₄'s was at 100 K.", "at_300_k_w_per_m_k": 0.755, "along_x_y_and_z_at_300_k_w_per_m_k": [0.713, 0.77, 0.781], "by_temperature_w_per_m_k": {"100 K": 0.39, "150 K": 0.528, "200 K": 0.626, "250 K": 0.699, "300 K": 0.755, "400 K": 0.834, "500 K": 0.886, "600 K": 0.921}}, "dielectric_response": {"method": "Perturbation theory in r²SCAN+rVV10 by our DFT code, on a shifted 2×2×2 mesh, with the ions' part from the harmonic modes at Γ. One soft mode can dominate that part in a cell.", "known_error": "These weren't themselves checked against measurements. In 356 oxide cells both constants were a median 2% above those of a method in VASP, whose static constant erred by about 25% against measured oxides. That one was 1.6 to 1.8 times too high for five of nine films with much La or Zr, and only 0.4 to 0.6 of the four highest measured constants, those of Nb₂O₅, SrTa₂O₆, LaLuO₃ and a bismuth borate.", "electronic_dielectric_constant": 2.13, "static_dielectric_constant": 3.71, "mean_born_charges_e": {"Al": 2.71, "B": 2.19, "O": -1.56, "Si": 3.14}}, "run_times": ["r²SCAN+rVV10 relaxation, perturbation theory with a field and Allen–Feldman sums in our DFT code (103 atoms): 438 s on 16 vCPUs (AMD EPYC)."]}